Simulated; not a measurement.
{"formula": "TaB2", "space_group": "P6/mmm", "property": "relaxed structure and ground state", "method": {"name": "r²SCAN+D4", "program": "dft", "in_general": "The crystal is relaxed with density functional theory in a plane-wave PAW code, using r²SCAN+D4, with spin. That is r²SCAN, a meta-GGA functional, with the D4 correction for dispersion forces. DFT starts from a learned potential's guess (PET-MAD or PET-OMat) where that lies near the starting structure, and from the starting structure too where the guess goes far. A few collinear magnetic orders are tried wherever a moment survives, and the relaxation keeps the starting symmetry unless such an order lowers it. All this is at 0 K, for perfectly ordered crystals, without zero-point energy, spin–orbit coupling or a Hubbard U. D4 adds an attraction between pairs of atoms, whose strength goes by their elements, their numbers of neighbours and their estimated charges, and a term for triples. For many elements the pairs' strength can change abruptly with the number of neighbours, which put steps of up to 40 meV per atom in the energies of their measured crystals as we scaled the cells. Such steps turned up with Be, Na, Mg, K, Ca, Cr, Mn, Fe, Co, Ni, Rb, Sr, Tc, Ru, Pd, In, Sn, Cs, Ba, Eu, Re, Os, Tl and Pb, though seldom with some of them. Smaller ones, of up to about 7 meV per atom, also turned up with some of the other elements, most often Mo and W."}, "structure": {"cell": {"a": 3.086, "c": 3.292}, "sites": [["Ta", "1a", 0, 0, 0], ["B", "2d", "1/3", "2/3", 0.5]], "relaxed_in": "r²SCAN+D4", "starting_structure": "a measured one from the Crystallography Open Database", "before_relaxation": {"space_group": "P6/mmm", "cell": {"a": 3.098, "c": 3.24}, "sites": [["Ta", "1a", 0, 0, 0], ["B", "2d", "1/3", "2/3", 0.5]]}}, "values": {"volume_Å3_per_atom": 9.05, "density_g_per_cm3": 12.39, "formation_energy_eV_per_atom": -0.71, "band_gap_eV": 0.0, "magnetic_order": "none"}, "measured": ["Measured at an unlisted temperature: a = 3.098 Å and c = 3.240 Å (Rieger et al., Monatshefte für Chemie - Chemical Monthly, 1965; COD 1510838). The relaxed volume is 0.8% larger."], "notes_on_the_results": {"notes": ["Relaxed TaB₂: space group P6/mmm, 3 atoms in the primitive cell, 9.05 Å³ per atom, 12.39 g/cm³", "Neighbours: Ta has 12 B at 2.43 Å and 8 Ta (6 at 3.09 and 2 at 3.29 Å). B has 3 B at 1.78 Å and 6 Ta at 2.43 Å.", "Formation energy: −0.710 eV per atom, from bcc Ta (space group Im-3m) and α-rhombohedral B (space group R-3m).", "Magnetism: no moments. No lower state came from starting with parallel spins.", "Band gap (r²SCAN+D4): none, so it is a metal. The density of states at the Fermi level, averaged over about 0.1 eV, is 0.31 per eV per atom."]}, "run_times": {"this_calculation": ["r²SCAN+D4 single point, 4 runs (3 atoms): from 1 s (1,584 k-points, light settings) to 7 s (448 k-points, spin-polarised) on 4 vCPUs (Intel Xeon), summing to 15 s.", "r²SCAN+D4 relaxation, 2 runs (3 atoms, 5 steps): 7 s (1,584 k-points) and 18 s (9,680 k-points) on 4 vCPUs (Intel Xeon).", "r²SCAN+D4 single point with band energies (3 atoms, 2,028 k-points, bands at 540 k-points): 3 s on 4 vCPUs (Intel Xeon).", "Together these used 2.9 vCPU-minutes."]}}